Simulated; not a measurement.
{"series": "Gases splitting across Si–O in amorphous SiO₂ with one OH group to six Si", "what_changes": "the gas", "about": "These values are gathered from the members' own records, and the series may have further members that aren't given here. A pair of members is compared in the methods that have both. The methods disagree on it if two put it in opposite orders, each by more than any stated margin, and it's otherwise too close to tell if one is within that margin. Signs are counted likewise. A percentage is null where the mean size is within the margin. Agreement between methods doesn't show that they're right.", "quantities": [{"quantity": "the lowest top over the free gas, in eV", "methods_and_checks": ["Plane-wave PAW DFT in VASP 6.6.1, at Γ, in periodic amorphous cells with no surface, which a learned potential quenched or annealed and DFT relaxed. The learned potential PET-MAD searched the bonds, and r²SCAN+rVV10 repeated a few. The other methods are single points at its structures. A molecule H–Y splits across a bond M–X, to give M–Y and X–H. It reacts, with no second one to help it, and energies have no zero-point term. A top is a path's highest saddle, and its barrier counts from the lowest minimum found before it, inside the film. A lowest value is among the few bonds that DFT repeated, and a typical one is a mean over about three near the potential's median. Energies over the free gas include the strain of making room in a cell of fixed volume, which a surface would spare, and which can outweigh the bonds' own energies in a dense film or for a large molecule. At a metal, Y usually ends among several cations, of which M is only one and needn't be the nearest, so a film's different bonds can give much the same products. In a silicate X may have no second Si, so that the reaction there cuts no bridge between two Si. These reactions missed our thin check against measurements: the lowest energies of reaction were about 1.1 eV (530%) too low, the measured ones lay between our lowest and typical ones, and one of three orders was wrong. In small molecules all four functionals put such tops about 0.2 eV (15%) under CCSD(T)'s, so their agreement doesn't bound the error. A typical value is also unsure by about 0.2 eV (11 to 27%), from the choice of bonds. In films with a metal, a harder search moved values by up to 0.4 eV (about half their size), and a large molecule's typical ones by far more."], "members": [{"member": "H₂", "r²SCAN+rVV10": 2.05, "r²SCAN": 2.12, "rev-vdW-DF2": 2.04, "PBE0-D3(BJ)": 1.99}, {"member": "NH₃", "r²SCAN+rVV10": 0.24, "r²SCAN": 0.45, "rev-vdW-DF2": 0.3, "PBE0-D3(BJ)": 0.24}, {"member": "H₂O", "r²SCAN+rVV10": 0.31, "r²SCAN": 0.48, "rev-vdW-DF2": 0.4, "PBE0-D3(BJ)": 0.38}, {"member": "CH₃OH", "r²SCAN+rVV10": 0.1, "r²SCAN": 0.45, "rev-vdW-DF2": 0.21, "PBE0-D3(BJ)": 0.17}, {"member": "HF", "note": "M and X stay bonded.", "r²SCAN+rVV10": 0.44, "r²SCAN": 0.58, "rev-vdW-DF2": 0.46, "PBE0-D3(BJ)": 0.6}, {"member": "H₂S", "r²SCAN+rVV10": 0.95, "r²SCAN": 1.26, "rev-vdW-DF2": 0.89, "PBE0-D3(BJ)": 0.95}, {"member": "HCl", "note": "The path's stretches weren't all joined by saddles' own descents, so it may have a further hump.", "r²SCAN+rVV10": 0.63, "r²SCAN": 0.89, "rev-vdW-DF2": 0.59, "PBE0-D3(BJ)": 0.68}, {"member": "HBr", "note": "The path's stretches weren't all joined by saddles' own descents, so it may have a further hump.", "r²SCAN+rVV10": 0.63, "r²SCAN": 0.94, "rev-vdW-DF2": 0.61, "PBE0-D3(BJ)": 0.6}], "agreement": {"margin": 0.1, "all methods": {"on_each_member's_sign": {"agree": 7, "disagree": 0, "too_close_to_tell": 1}, "on_each_pair's_order": {"agree": 21, "disagree": 0, "too_close_to_tell": 7}}, "r²SCAN against r²SCAN+rVV10": {"on_each_member's_sign": {"agree": 7, "disagree": 0, "too_close_to_tell": 1}, "on_each_pair's_order": {"agree": 23, "disagree": 0, "too_close_to_tell": 5}, "mean_difference": 0.228, "mean_absolute_difference_as_percent_of_the_mean_size": 34.0, "mean_absolute_difference_in_changes_between_members_as_percent_of_their_mean_size": 17.9}, "rev-vdW-DF2 against r²SCAN+rVV10": {"on_each_member's_sign": {"agree": 7, "disagree": 0, "too_close_to_tell": 1}, "on_each_pair's_order": {"agree": 24, "disagree": 0, "too_close_to_tell": 4}, "mean_difference": 0.0188, "mean_absolute_difference_as_percent_of_the_mean_size": 7.7, "mean_absolute_difference_in_changes_between_members_as_percent_of_their_mean_size": 11.5}, "PBE0-D3(BJ) against r²SCAN+rVV10": {"on_each_member's_sign": {"agree": 7, "disagree": 0, "too_close_to_tell": 1}, "on_each_pair's_order": {"agree": 23, "disagree": 0, "too_close_to_tell": 5}, "mean_difference": 0.0325, "mean_absolute_difference_as_percent_of_the_mean_size": 8.2, "mean_absolute_difference_in_changes_between_members_as_percent_of_their_mean_size": 12.5}}}, {"quantity": "the barrier at the bond with the lowest top, in eV", "methods_and_checks": ["Plane-wave PAW DFT in VASP 6.6.1, at Γ, in periodic amorphous cells with no surface, which a learned potential quenched or annealed and DFT relaxed. The learned potential PET-MAD searched the bonds, and r²SCAN+rVV10 repeated a few. The other methods are single points at its structures. A molecule H–Y splits across a bond M–X, to give M–Y and X–H. It reacts, with no second one to help it, and energies have no zero-point term. A top is a path's highest saddle, and its barrier counts from the lowest minimum found before it, inside the film. A lowest value is among the few bonds that DFT repeated, and a typical one is a mean over about three near the potential's median. Energies over the free gas include the strain of making room in a cell of fixed volume, which a surface would spare, and which can outweigh the bonds' own energies in a dense film or for a large molecule. At a metal, Y usually ends among several cations, of which M is only one and needn't be the nearest, so a film's different bonds can give much the same products. In a silicate X may have no second Si, so that the reaction there cuts no bridge between two Si. These reactions missed our thin check against measurements: the lowest energies of reaction were about 1.1 eV (530%) too low, the measured ones lay between our lowest and typical ones, and one of three orders was wrong. In small molecules all four functionals put such tops about 0.2 eV (15%) under CCSD(T)'s, so their agreement doesn't bound the error. A typical value is also unsure by about 0.2 eV (11 to 27%), from the choice of bonds. In films with a metal, a harder search moved values by up to 0.4 eV (about half their size), and a large molecule's typical ones by far more."], "members": [{"member": "H₂", "r²SCAN+rVV10": 2.16, "r²SCAN": 2.15, "rev-vdW-DF2": 2.16, "PBE0-D3(BJ)": 2.12}, {"member": "NH₃", "r²SCAN+rVV10": 1.11, "r²SCAN": 1.1, "rev-vdW-DF2": 1.1, "PBE0-D3(BJ)": 1.07}, {"member": "H₂O", "r²SCAN+rVV10": 1.06, "r²SCAN": 1.05, "rev-vdW-DF2": 1.07, "PBE0-D3(BJ)": 1.06}, {"member": "CH₃OH", "r²SCAN+rVV10": 0.76, "r²SCAN": 0.74, "rev-vdW-DF2": 0.73, "PBE0-D3(BJ)": 0.74}, {"member": "HF", "note": "M and X stay bonded.", "rev-vdW-DF2": 0.89, "PBE0-D3(BJ)": 1.02}, {"member": "H₂S", "r²SCAN+rVV10": 1.38, "r²SCAN": 1.37, "rev-vdW-DF2": 1.22, "PBE0-D3(BJ)": 1.38}, {"member": "HCl", "note": "The path's stretches weren't all joined by saddles' own descents, so it may have a further hump.", "r²SCAN+rVV10": 1.06, "r²SCAN": 1.08, "rev-vdW-DF2": 1.05, "PBE0-D3(BJ)": 1.11}, {"member": "HBr", "note": "The path's stretches weren't all joined by saddles' own descents, so it may have a further hump.", "r²SCAN+rVV10": 1.13, "r²SCAN": 1.13, "rev-vdW-DF2": 1.05, "PBE0-D3(BJ)": 1.11}]}, {"quantity": "the lowest energy of reaction, in eV", "methods_and_checks": ["Plane-wave PAW DFT in VASP 6.6.1, at Γ, in periodic amorphous cells with no surface, which a learned potential quenched or annealed and DFT relaxed. The learned potential PET-MAD searched the bonds, and r²SCAN+rVV10 repeated a few. The other methods are single points at its structures. A molecule H–Y splits across a bond M–X, to give M–Y and X–H. It reacts, with no second one to help it, and energies have no zero-point term. A top is a path's highest saddle, and its barrier counts from the lowest minimum found before it, inside the film. A lowest value is among the few bonds that DFT repeated, and a typical one is a mean over about three near the potential's median. Energies over the free gas include the strain of making room in a cell of fixed volume, which a surface would spare, and which can outweigh the bonds' own energies in a dense film or for a large molecule. At a metal, Y usually ends among several cations, of which M is only one and needn't be the nearest, so a film's different bonds can give much the same products. In a silicate X may have no second Si, so that the reaction there cuts no bridge between two Si. These reactions missed our thin check against measurements: the lowest energies of reaction were about 1.1 eV (530%) too low, the measured ones lay between our lowest and typical ones, and one of three orders was wrong. In small molecules all four functionals put such tops about 0.2 eV (15%) under CCSD(T)'s, so their agreement doesn't bound the error. A typical value is also unsure by about 0.2 eV (11 to 27%), from the choice of bonds. In films with a metal, a harder search moved values by up to 0.4 eV (about half their size), and a large molecule's typical ones by far more."], "members": [{"member": "H₂", "r²SCAN+rVV10": 0.58, "r²SCAN": 0.67, "rev-vdW-DF2": 0.54, "PBE0-D3(BJ)": 0.51}, {"member": "NH₃", "r²SCAN+rVV10": -0.39, "r²SCAN": -0.17, "rev-vdW-DF2": -0.35, "PBE0-D3(BJ)": -0.43}, {"member": "H₂O", "r²SCAN+rVV10": -0.86, "r²SCAN": -0.69, "rev-vdW-DF2": -0.77, "PBE0-D3(BJ)": -0.82}, {"member": "CH₃OH", "r²SCAN+rVV10": -0.73, "r²SCAN": -0.35, "rev-vdW-DF2": -0.71, "PBE0-D3(BJ)": -0.62}, {"member": "HF", "r²SCAN+rVV10": -0.83, "r²SCAN": -0.68, "rev-vdW-DF2": -0.81, "PBE0-D3(BJ)": -0.69}, {"member": "H₂S", "r²SCAN+rVV10": 0.14, "r²SCAN": 0.47, "rev-vdW-DF2": 0.04, "PBE0-D3(BJ)": 0.1}, {"member": "HCl", "r²SCAN+rVV10": -0.24, "r²SCAN": 0.03, "rev-vdW-DF2": -0.28, "PBE0-D3(BJ)": -0.21}, {"member": "HBr", "r²SCAN+rVV10": -0.13, "r²SCAN": 0.2, "rev-vdW-DF2": -0.2, "PBE0-D3(BJ)": -0.15}], "agreement": {"margin": 0.1, "all methods": {"on_each_member's_sign": {"agree": 5, "disagree": 1, "too_close_to_tell": 2}, "on_each_pair's_order": {"agree": 23, "disagree": 0, "too_close_to_tell": 5}}, "r²SCAN against r²SCAN+rVV10": {"on_each_member's_sign": {"agree": 6, "disagree": 1, "too_close_to_tell": 1}, "on_each_pair's_order": {"agree": 26, "disagree": 0, "too_close_to_tell": 2}, "mean_difference": 0.242, "mean_absolute_difference_as_percent_of_the_mean_size": 49.7, "mean_absolute_difference_in_changes_between_members_as_percent_of_their_mean_size": 20.5}, "rev-vdW-DF2 against r²SCAN+rVV10": {"on_each_member's_sign": {"agree": 7, "disagree": 0, "too_close_to_tell": 1}, "on_each_pair's_order": {"agree": 23, "disagree": 0, "too_close_to_tell": 5}, "mean_difference": -0.01, "mean_absolute_difference_as_percent_of_the_mean_size": 10.8, "mean_absolute_difference_in_changes_between_members_as_percent_of_their_mean_size": 12.6}, "PBE0-D3(BJ) against r²SCAN+rVV10": {"on_each_member's_sign": {"agree": 7, "disagree": 0, "too_close_to_tell": 1}, "on_each_pair's_order": {"agree": 25, "disagree": 0, "too_close_to_tell": 3}, "mean_difference": 0.0188, "mean_absolute_difference_as_percent_of_the_mean_size": 12.6, "mean_absolute_difference_in_changes_between_members_as_percent_of_their_mean_size": 14.9}}}, {"quantity": "a typical top over the free gas, in eV", "methods_and_checks": ["Plane-wave PAW DFT in VASP 6.6.1, at Γ, in periodic amorphous cells with no surface, which a learned potential quenched or annealed and DFT relaxed. The learned potential PET-MAD searched the bonds, and r²SCAN+rVV10 repeated a few. The other methods are single points at its structures. A molecule H–Y splits across a bond M–X, to give M–Y and X–H. It reacts, with no second one to help it, and energies have no zero-point term. A top is a path's highest saddle, and its barrier counts from the lowest minimum found before it, inside the film. A lowest value is among the few bonds that DFT repeated, and a typical one is a mean over about three near the potential's median. Energies over the free gas include the strain of making room in a cell of fixed volume, which a surface would spare, and which can outweigh the bonds' own energies in a dense film or for a large molecule. At a metal, Y usually ends among several cations, of which M is only one and needn't be the nearest, so a film's different bonds can give much the same products. In a silicate X may have no second Si, so that the reaction there cuts no bridge between two Si. These reactions missed our thin check against measurements: the lowest energies of reaction were about 1.1 eV (530%) too low, the measured ones lay between our lowest and typical ones, and one of three orders was wrong. In small molecules all four functionals put such tops about 0.2 eV (15%) under CCSD(T)'s, so their agreement doesn't bound the error. A typical value is also unsure by about 0.2 eV (11 to 27%), from the choice of bonds. In films with a metal, a harder search moved values by up to 0.4 eV (about half their size), and a large molecule's typical ones by far more."], "members": [{"member": "H₂", "note": "It's over 3 bonds.", "r²SCAN+rVV10": 2.64, "r²SCAN": 2.73, "rev-vdW-DF2": 2.45, "PBE0-D3(BJ)": 2.58}, {"member": "NH₃", "note": "It's over 3 bonds.", "r²SCAN+rVV10": 1.6, "r²SCAN": 1.86, "rev-vdW-DF2": 1.51, "PBE0-D3(BJ)": 1.64}, {"member": "H₂O", "note": "It's over 3 bonds.", "r²SCAN+rVV10": 1.15, "r²SCAN": 1.35, "rev-vdW-DF2": 1.13, "PBE0-D3(BJ)": 1.26}, {"member": "CH₃OH", "note": "It's over 3 bonds. A doubt at one of them: With the gas taken from the path's start, the film relaxes to a form 0.18 eV over its first, so energies over the bare film may be too high by as much, and the barrier off by as much. A doubt at one of them: The path's stretches weren't all joined by saddles' own descents, so it may have a further hump.", "r²SCAN+rVV10": 1.51, "r²SCAN": 1.92, "rev-vdW-DF2": 1.58, "PBE0-D3(BJ)": 1.65}, {"member": "HF", "note": "It's over 3 bonds. M and X stay bonded at 2 of them.", "r²SCAN+rVV10": 0.89, "r²SCAN": 1.05, "PBE0-D3(BJ)": 1.07}, {"member": "H₂S", "note": "It's over 3 bonds. M and X stay bonded at 1 of them.", "r²SCAN+rVV10": 2.21, "r²SCAN": 2.57, "rev-vdW-DF2": 2.09, "PBE0-D3(BJ)": 2.21}, {"member": "HCl", "note": "It's over 3 bonds. M and X stay bonded at 1 of them. A doubt at one of them: With the gas taken from the path's start, the film relaxes to a form 0.18 eV over its first, so energies over the bare film may be too high by as much, and the barrier off by as much.", "r²SCAN+rVV10": 1.61, "r²SCAN": 1.91, "rev-vdW-DF2": 1.65, "PBE0-D3(BJ)": 1.7}, {"member": "HBr", "note": "It's over 3 bonds. M and X stay bonded at 2 of them. A doubt at one of them: The path's own end is only 0.17 eV under its top, so the way on to the products' lowest form may pass higher.", "r²SCAN+rVV10": 1.78, "r²SCAN": 2.15, "rev-vdW-DF2": 1.72, "PBE0-D3(BJ)": 1.82}]}, {"quantity": "a typical barrier, in eV", "methods_and_checks": ["Plane-wave PAW DFT in VASP 6.6.1, at Γ, in periodic amorphous cells with no surface, which a learned potential quenched or annealed and DFT relaxed. The learned potential PET-MAD searched the bonds, and r²SCAN+rVV10 repeated a few. The other methods are single points at its structures. A molecule H–Y splits across a bond M–X, to give M–Y and X–H. It reacts, with no second one to help it, and energies have no zero-point term. A top is a path's highest saddle, and its barrier counts from the lowest minimum found before it, inside the film. A lowest value is among the few bonds that DFT repeated, and a typical one is a mean over about three near the potential's median. Energies over the free gas include the strain of making room in a cell of fixed volume, which a surface would spare, and which can outweigh the bonds' own energies in a dense film or for a large molecule. At a metal, Y usually ends among several cations, of which M is only one and needn't be the nearest, so a film's different bonds can give much the same products. In a silicate X may have no second Si, so that the reaction there cuts no bridge between two Si. These reactions missed our thin check against measurements: the lowest energies of reaction were about 1.1 eV (530%) too low, the measured ones lay between our lowest and typical ones, and one of three orders was wrong. In small molecules all four functionals put such tops about 0.2 eV (15%) under CCSD(T)'s, so their agreement doesn't bound the error. A typical value is also unsure by about 0.2 eV (11 to 27%), from the choice of bonds. In films with a metal, a harder search moved values by up to 0.4 eV (about half their size), and a large molecule's typical ones by far more."], "members": [{"member": "H₂", "note": "It's over 3 bonds.", "r²SCAN+rVV10": 2.53, "r²SCAN": 2.54, "rev-vdW-DF2": 2.35, "PBE0-D3(BJ)": 2.51}, {"member": "NH₃", "note": "It's over 3 bonds.", "r²SCAN+rVV10": 1.94, "r²SCAN": 1.94, "rev-vdW-DF2": 1.74, "PBE0-D3(BJ)": 1.91}, {"member": "H₂O", "note": "It's over 3 bonds.", "r²SCAN+rVV10": 1.64, "r²SCAN": 1.66, "rev-vdW-DF2": 1.55, "PBE0-D3(BJ)": 1.65}, {"member": "CH₃OH", "note": "It's over 3 bonds. A doubt at one of them: With the gas taken from the path's start, the film relaxes to a form 0.18 eV over its first, so energies over the bare film may be too high by as much, and the barrier off by as much. A doubt at one of them: The path's stretches weren't all joined by saddles' own descents, so it may have a further hump.", "r²SCAN+rVV10": 2.04, "r²SCAN": 2.08, "rev-vdW-DF2": 1.99, "PBE0-D3(BJ)": 2.1}, {"member": "HF", "note": "It's over 3 bonds. M and X stay bonded at 2 of them.", "r²SCAN+rVV10": 1.2, "r²SCAN": 1.21, "rev-vdW-DF2": 1.15, "PBE0-D3(BJ)": 1.23}, {"member": "H₂S", "note": "It's over 3 bonds. M and X stay bonded at 1 of them.", "r²SCAN+rVV10": 2.36, "r²SCAN": 2.38, "rev-vdW-DF2": 2.17, "PBE0-D3(BJ)": 2.35}, {"member": "HCl", "note": "It's over 3 bonds. M and X stay bonded at 1 of them. A doubt at one of them: With the gas taken from the path's start, the film relaxes to a form 0.18 eV over its first, so energies over the bare film may be too high by as much, and the barrier off by as much.", "r²SCAN+rVV10": 1.8, "r²SCAN": 1.85, "rev-vdW-DF2": 1.8, "PBE0-D3(BJ)": 1.86}, {"member": "HBr", "note": "It's over 3 bonds. M and X stay bonded at 2 of them. A doubt at one of them: The path's own end is only 0.17 eV under its top, so the way on to the products' lowest form may pass higher.", "r²SCAN+rVV10": 1.74, "r²SCAN": 1.76, "rev-vdW-DF2": 1.56, "PBE0-D3(BJ)": 1.76}], "agreement": {"margin": 0.1, "all methods": {"on_each_member's_sign": {"agree": 8, "disagree": 0}, "on_each_pair's_order": {"agree": 24, "disagree": 0, "too_close_to_tell": 4}}, "r²SCAN against r²SCAN+rVV10": {"on_each_member's_sign": {"agree": 8, "disagree": 0}, "on_each_pair's_order": {"agree": 24, "disagree": 0, "too_close_to_tell": 4}, "mean_difference": 0.0213, "mean_absolute_difference_as_percent_of_the_mean_size": 1.1, "mean_absolute_difference_in_changes_between_members_as_percent_of_their_mean_size": 3.8}, "rev-vdW-DF2 against r²SCAN+rVV10": {"on_each_member's_sign": {"agree": 8, "disagree": 0}, "on_each_pair's_order": {"agree": 24, "disagree": 0, "too_close_to_tell": 4}, "mean_difference": -0.117, "mean_absolute_difference_as_percent_of_the_mean_size": 6.2, "mean_absolute_difference_in_changes_between_members_as_percent_of_their_mean_size": 18.5}, "PBE0-D3(BJ) against r²SCAN+rVV10": {"on_each_member's_sign": {"agree": 8, "disagree": 0}, "on_each_pair's_order": {"agree": 24, "disagree": 0, "too_close_to_tell": 4}, "mean_difference": 0.015, "mean_absolute_difference_as_percent_of_the_mean_size": 1.6, "mean_absolute_difference_in_changes_between_members_as_percent_of_their_mean_size": 8.3}}}, {"quantity": "a typical energy of reaction, in eV", "methods_and_checks": ["Plane-wave PAW DFT in VASP 6.6.1, at Γ, in periodic amorphous cells with no surface, which a learned potential quenched or annealed and DFT relaxed. The learned potential PET-MAD searched the bonds, and r²SCAN+rVV10 repeated a few. The other methods are single points at its structures. A molecule H–Y splits across a bond M–X, to give M–Y and X–H. It reacts, with no second one to help it, and energies have no zero-point term. A top is a path's highest saddle, and its barrier counts from the lowest minimum found before it, inside the film. A lowest value is among the few bonds that DFT repeated, and a typical one is a mean over about three near the potential's median. Energies over the free gas include the strain of making room in a cell of fixed volume, which a surface would spare, and which can outweigh the bonds' own energies in a dense film or for a large molecule. At a metal, Y usually ends among several cations, of which M is only one and needn't be the nearest, so a film's different bonds can give much the same products. In a silicate X may have no second Si, so that the reaction there cuts no bridge between two Si. These reactions missed our thin check against measurements: the lowest energies of reaction were about 1.1 eV (530%) too low, the measured ones lay between our lowest and typical ones, and one of three orders was wrong. In small molecules all four functionals put such tops about 0.2 eV (15%) under CCSD(T)'s, so their agreement doesn't bound the error. A typical value is also unsure by about 0.2 eV (11 to 27%), from the choice of bonds. In films with a metal, a harder search moved values by up to 0.4 eV (about half their size), and a large molecule's typical ones by far more."], "members": [{"member": "H₂", "note": "It's over 3 bonds.", "r²SCAN+rVV10": 1.38, "r²SCAN": 1.47, "rev-vdW-DF2": 1.2, "PBE0-D3(BJ)": 1.28}, {"member": "NH₃", "note": "It's over 3 bonds.", "r²SCAN+rVV10": 0.91, "r²SCAN": 1.16, "rev-vdW-DF2": 0.88, "PBE0-D3(BJ)": 0.92}, {"member": "H₂O", "note": "It's over 3 bonds.", "r²SCAN+rVV10": 0.11, "r²SCAN": 0.31, "rev-vdW-DF2": 0.17, "PBE0-D3(BJ)": 0.2}, {"member": "CH₃OH", "note": "It's over 3 bonds. A doubt at one of them: With the gas taken from the path's start, the film relaxes to a form 0.18 eV over its first, so energies over the bare film may be too high by as much, and the barrier off by as much.", "r²SCAN+rVV10": 0.61, "r²SCAN": 1.03, "rev-vdW-DF2": 0.67, "PBE0-D3(BJ)": 0.75}, {"member": "HF", "note": "It's over 3 bonds. M and X stay bonded at 2 of them.", "r²SCAN+rVV10": -0.03, "r²SCAN": 0.13, "rev-vdW-DF2": 0.04, "PBE0-D3(BJ)": 0.12}, {"member": "H₂S", "note": "It's over 3 bonds. M and X stay bonded at 1 of them.", "r²SCAN+rVV10": 1.5, "r²SCAN": 1.85, "rev-vdW-DF2": 1.44, "PBE0-D3(BJ)": 1.45}, {"member": "HCl", "note": "It's over 3 bonds. M and X stay bonded at 1 of them. A doubt at one of them: With the gas taken from the path's start, the film relaxes to a form 0.18 eV over its first, so energies over the bare film may be too high by as much, and the barrier off by as much.", "r²SCAN+rVV10": 0.68, "r²SCAN": 0.99, "rev-vdW-DF2": 0.66, "PBE0-D3(BJ)": 0.75}, {"member": "HBr", "note": "It's over 3 bonds. M and X stay bonded at 2 of them.", "r²SCAN+rVV10": 1.19, "r²SCAN": 1.55, "rev-vdW-DF2": 1.15, "PBE0-D3(BJ)": 1.18}], "agreement": {"margin": 0.1, "all methods": {"on_each_member's_sign": {"agree": 7, "disagree": 0, "too_close_to_tell": 1}, "on_each_pair's_order": {"agree": 25, "disagree": 0, "too_close_to_tell": 3}}, "r²SCAN against r²SCAN+rVV10": {"on_each_member's_sign": {"agree": 7, "disagree": 0, "too_close_to_tell": 1}, "on_each_pair's_order": {"agree": 26, "disagree": 0, "too_close_to_tell": 2}, "mean_difference": 0.268, "mean_absolute_difference_as_percent_of_the_mean_size": 33.4, "mean_absolute_difference_in_changes_between_members_as_percent_of_their_mean_size": 20.1}, "rev-vdW-DF2 against r²SCAN+rVV10": {"on_each_member's_sign": {"agree": 7, "disagree": 0, "too_close_to_tell": 1}, "on_each_pair's_order": {"agree": 26, "disagree": 0, "too_close_to_tell": 2}, "mean_difference": -0.0175, "mean_absolute_difference_as_percent_of_the_mean_size": 8.1, "mean_absolute_difference_in_changes_between_members_as_percent_of_their_mean_size": 14.0}, "PBE0-D3(BJ) against r²SCAN+rVV10": {"on_each_member's_sign": {"agree": 7, "disagree": 0, "too_close_to_tell": 1}, "on_each_pair's_order": {"agree": 25, "disagree": 0, "too_close_to_tell": 3}, "mean_difference": 0.0375, "mean_absolute_difference_as_percent_of_the_mean_size": 9.7, "mean_absolute_difference_in_changes_between_members_as_percent_of_their_mean_size": 16.1}}}]}